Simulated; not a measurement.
{"formula": "Rb4Br3Cl", "space_group": "Pm-3m", "property": "spin–orbit splittings at the band edges", "method": {"name": "r²SCAN with spin–orbit coupling", "program": "dft", "known_error": "In our tests on 11 semiconductors with no atom heavier than tellurium, r²SCAN's split-off energies were typically 5% under the measured ones (in Carrier and Wei, arXiv:cond-mat/0403409), while its gaps are usually too narrow, and its spin splittings have had only one test against measurement (Sakano et al., arXiv:1205.3005)."}, "notes": ["The bands, and so the gap, were made self-consistent with spin–orbit coupling, with no atom moved.", "The crystal has an inversion, which with time reversal keeps every level twofold, so no band's spins are split.", "The remaining notes are on the crystal's structure and ground state.", "The gap of a halide in r²SCAN+rVV10 is typically 25 to 35% too narrow, by our tests."], "values": {"r²SCAN_gap_without_the_coupling_eV": 5.1, "r²SCAN_gap_with_the_coupling_eV": 4.95, "valence_top_at": "Γ", "conduction_bottom_at": "Γ", "valence_spin_splitting_meV": 0, "valence_spin_splitting_coefficient_α_eV_Å": 0, "conduction_spin_splitting_meV": 0, "conduction_spin_splitting_coefficient_α_eV_Å": 0}, "structure": {"cell": {"a": 6.78}, "sites": [["Rb", "1a", 0, 0, 0], ["Rb", "3c", 0, 0.5, 0.5], ["Br", "3d", 0.5, 0, 0], ["Cl", "1b", 0.5, 0.5, 0.5]], "relaxed_in": "r²SCAN+rVV10", "starting_structure": "a calculated one from the Open Quantum Materials Database"}, "ground_state": {"method": "r²SCAN+rVV10", "program": "dft", "energy_above_hull_meV_per_atom": 11, "magnetic_order": "none"}, "notes_on_the_results": {"notes": ["Without the coupling, the valence edge at Γ has three levels within 1.0 meV. With it, the second pair of levels there lies under 1 meV lower than the first, and the third 119 meV lower. The closest fit to one threefold level has a split-off energy of 119 meV. That doesn't count as a value, since without the coupling another level lies only 127 meV beyond them, and may be among those pairs.", "Without the coupling, the conduction edge isn't a threefold level that lies clear of the other bands, so it gets no split-off energy.", "The remaining notes are on the crystal's structure and ground state.", "The crystal's relaxation began in space group Pm with 8 atoms in the primitive cell, and ended within 0.03 Å of the higher symmetry of space group Pm-3m."]}, "run_times": {"this_property": ["r²SCAN single point, 2 runs (8 atoms): 10 s (36 k-points) and 22 s (128 k-points) on 4 vCPUs (Intel Xeon).", "r²SCAN single point with band energies (8 atoms, 36 k-points, bands at 84 k-points): 8 s on 16 vCPUs (Intel Xeon).", "r²SCAN single point with band energies (8 atoms, 36 k-points, bands at 5 k-points): 10 s on 4 vCPUs (Intel Xeon).", "r²SCAN+SOC single point with band energies (8 atoms, 36 k-points, with a search for the band edges over many further k-points): 14 s on 16 vCPUs (Intel Xeon).", "Together these used 8.7 vCPU-minutes."]}}